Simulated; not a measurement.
{"formula": "Cu3TaSe2S2", "space_group": "Cmm2", "property": "lattice thermal conductivity", "of": {"temperature_K": 600}, "method": {"name": "the phonons' Boltzmann equation with three-phonon, four-phonon and isotope scattering, and wave-like tunnelling between branches, on forces from r²SCAN", "program": "The DFT code, phono3py 4.13 and FourPhonon 1.3, with our own scripts for the force constants", "known_error": "In our test of r²SCAN near 300 K on 7 crystals with such strongly damped phonons, it was typically a factor of 1.4 from the measured value, and mostly too low."}, "notes": ["Se and S are ordered here on sites with like surroundings, over which a real sample may mix them at random. The conductivity is the ordered model's. Scattering by disorder is left out, so the disordered alloy's may be several times lower, above all where it mixes unlike masses.", "The conductivity is a mean over directions, for the perfect lattice as it is at 0 K, whether or not that survives to this temperature.", "The force constants were fitted to the forces in 178 randomly displaced supercells, with Born charges found by perturbation theory with r²SCAN.", "The strongest bonds set the cubic forces' share, which says little of a loosely held atom.", "The carriers' medians are weighted by the heat that each mode carries, and that of the free path needn't be the product of the other two. These medians follow whichever modes still carry the heat, so more scattering can raise them.", "Branches are counted from the lowest at each wavevector.", "The phonons' mesh has 1,386 wavevectors, and a listed mode's share of the heat is that of all its equivalent wavevectors together. The modes nearest Γ also stand for the longer waves that the mesh misses, so their shares, and those of the lowest frequencies, depend on the mesh. The four-phonon rates are sampled at random, so the lifetime and share of a mode that is scattered mostly that way can be far off.", "Tunnelling between branches is in the conductivity, and is left out of the shares of the heat and of the medians.", "An element's sites are numbered in the order in which the structure lists them.", "Wavevectors q are in the reciprocal axes of the conventional cell.", "The values leave out spin–orbit coupling.", "The remaining notes are on the crystal's structure and ground state.", "r²SCAN puts Cu's and Ag's filled d levels too high, so such a compound's gap is typically 0.6 to 1.1 eV too narrow, and can close."], "caution": "Some of these results are doubtful; see the notes after them.", "values": {"conductivity_W_per_m_K": 2.4, "conductivity_by_axis_W_per_m_K": {"a": 2.5, "b": 2.3, "c": 2.3}, "isotopically_pure_conductivity_W_per_m_K": 2.4, "conductivity_in_100_nm_grains_W_per_m_K": 1.6, "conductivity_by_axis_within_one_100_nm_grain_W_per_m_K": {"a": 1.7, "b": 1.6, "c": 1.6}, "frequency_below_which_heat_is_carried_in_100_nm_grains_cm-1": {"50%": 44, "90%": 70}, "percent_of_heat_by_the_lowest_three_branches_in_100_nm_grains": 89, "lattice_thermal_diffusivity_mm2_per_s": 1.3, "isochoric_heat_capacity_MJ_per_m3_K": 1.87, "heat_carriers": {"median_free_path_nm": 37, "median_speed_km_per_s": 1.9, "median_lifetime_ps": 17, "percent_of_heat_capacity_that_carries_half_the_heat": 0.89}, "frequency_below_which_heat_is_carried_cm-1": {"50%": 36, "90%": 66}, "percent_of_heat_by_frequency_cm-1": {"0 to 10": 2, "10 to 20": 15, "20 to 30": 22, "30 to 40": 16, "40 to 50": 15, "50 to 60": 14, "60 to 70": 10, "70 to 80": 4, "over 80": 3}, "percent_of_heat_by_branch": {"1": 27, "2": 30, "3": 35, "4": 4, "5": 1, "6": 1, "7 to 24": 2}, "modes_that_carry_the_most_heat": [{"branch": 3, "at": "q = (1/9, 0, 1/11)", "equivalent_wavevectors": 4, "frequency_cm-1": 25, "speed_km_per_s": 3.4, "lifetime_ps": 53, "percent_of_heat": 2.8}, {"branch": 3, "at": "q = (0, 1/7, 1/11)", "equivalent_wavevectors": 4, "frequency_cm-1": 27, "speed_km_per_s": 3.3, "lifetime_ps": 43, "percent_of_heat": 2.3}, {"branch": 3, "at": "q = (1/9, 0, 0)", "equivalent_wavevectors": 2, "frequency_cm-1": 18, "speed_km_per_s": 3.7, "lifetime_ps": 66, "percent_of_heat": 2.1}, {"branch": 3, "at": "q = (1/9, 1/7, 1/11)", "equivalent_wavevectors": 8, "frequency_cm-1": 33, "speed_km_per_s": 3.3, "lifetime_ps": 20, "percent_of_heat": 1.9}, {"branch": 3, "at": "q = (0, 1/7, 0)", "equivalent_wavevectors": 2, "frequency_cm-1": 21, "speed_km_per_s": 3.4, "lifetime_ps": 46, "percent_of_heat": 1.7}, {"branch": 1, "at": "q = (0, 0, 1/11)", "equivalent_wavevectors": 2, "frequency_cm-1": 10, "speed_km_per_s": 1.8, "lifetime_ps": 170, "percent_of_heat": 1.6}, {"branch": 3, "at": "q = (0, 0, 1/11)", "equivalent_wavevectors": 2, "frequency_cm-1": 21, "speed_km_per_s": 3.8, "lifetime_ps": 38, "percent_of_heat": 1.6}, {"branch": 1, "at": "q = (1/9, 0, 0)", "equivalent_wavevectors": 2, "frequency_cm-1": 9, "speed_km_per_s": 1.9, "lifetime_ps": 180, "percent_of_heat": 1.5}], "heat_capacity_weighted_anharmonic_linewidth_percent_of_frequency": 5.9, "that_linewidth_without_four_phonon_scattering_percent": 2.7, "cubic_forces_at_classical_thermal_displacements_percent_of_harmonic": 27, "four_phonon_percent_of_heat_carrying_phonons_scattering": 20, "tunnelling_percent_of_conductivity": 4}, "structure": {"cell": {"a": 7.772, "b": 8.015, "c": 5.574}, "sites": [["Cu", "2a", 0, 0, 0], ["Cu", "4c", 0.25, 0.25, 0.4826], ["Ta", "2a", 0, 0, 0.4961], ["Se", "4d", 0.258, 0, 0.7446], ["S", "4e", 0, 0.2335, 0.2534]], "relaxed_in": "r²SCAN", "starting_structure": "a calculated one from the Materials Project"}, "ground_state": {"method": "r²SCAN", "program": "dft", "energy_above_hull_meV_per_atom": 0, "magnetic_order": "none"}, "notes_on_the_results": {"notes": ["The conductivity would be 31% higher without four-phonon scattering, and 1% lower in the relaxation-time approximation.", "Our own correction for the longest sound waves, which phono3py's mesh samples poorly, gives 11% of the conductivity.", "The grains' walls are taken to scatter every phonon. The conductivity in grains includes 0.09 W/(m K) of tunnelling, which was calculated again with the walls' scattering added to the modes' widths. The values by axis within one grain include tunnelling.", "Tunnelling isn't calculated again for the mean values without four-phonon scattering and with one isotope of each element, but is held at 0.09 W/(m K).", "By the fitted force constants, the lowest optical mode at Γ is 79 cm⁻¹, with 68% of its kinetic energy on Cu (39% on Cu2 and 29% on Cu1) and 28% on Se; and the lowest mode of the waves that double the cell, at q = (0, 0, 1/2), is 38 cm⁻¹, moving the atoms mostly along b, with 33% of its kinetic energy on Cu (32% on Cu2), 30% on Se and 30% on Ta. Under 40 cm⁻¹ the fit can be off by tens of cm⁻¹, and can hide a weak instability. A mode can be low because its atoms are heavy, so these shares needn't show which atom is held most loosely.", "At 600 K its phonons are strongly damped. Heat then also shifts their frequencies, which is left out, and can change the value by a third or more.", "A separate calculation of its harmonic spectrum, by frozen waves, found no imaginary mode at its own wavevectors."]}, "run_times": {"this_property": ["Drawing of randomly displaced supercells: 2 s on 4 vCPUs (AMD EPYC).", "r²SCAN single point, 60 runs: from 9 s to 25 s (both of those: 40 atoms, 2×2×2 k-mesh) on 16 vCPUs (AMD EPYC), summing to 13 min.", "r²SCAN single point, 122 runs: from 12 s (24 atoms, 2×2×2 k-mesh) to 43 s (32 atoms, 12 k-points) on 4 vCPUs (AMD EPYC), summing to 49 min.", "r²SCAN DFPT permittivity and Born charges with their ground state (8 atoms, 96 k-points, further k-points of its own for the field's response): 27 s on 16 vCPUs (AMD EPYC).", "phono3py and FourPhonon, phonon Boltzmann transport with three-phonon scattering and randomly sampled four-phonon processes, after a fit of force constants to given forces (8 atoms, 1,386 three-phonon q-points): 3.6 min on 16 vCPUs (AMD EPYC).", "Together these used 7.8 vCPU-hours."]}}